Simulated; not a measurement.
{"fragment": "Ni(CH3CH(CH2)NCHCHNCH(CH3)CH3)", "formula": "NiC8H15N2", "face": "δ-Ni₂Si(100)", "about": "Part of a network of reactions for the thermal atomic layer deposition of Ni2Si on itself. The slab was cut from the crystal at rev-vdW-DF2's lattice (a = 5.016, b = 3.715, c = 7.040 Å), and is 6.9 Å thick, with its lowest 44% of atoms held and Ni outermost. In rev-vdW-DF2 it had the lowest surface energy, by only 1 to 3%, of 57 endings of 9 low-index faces that aren't polar, each in its smallest cell, at chemical potentials midway between those of the film's equilibria with its two neighbouring solids. In rev-vdW-DF2's tests of this slab with Cl, CO and an adatom, a finer k-mesh than the energies' moved an energy of adsorption by up to 0.007 eV (0.5%), a wider cell (where the site was the same) by 0.009 eV (0.7%), and more held layers by 0.07 eV (5.0%), where the percentages are of those energies' mean size. The film is taken to be this form of the crystal, though it may grow in another, or be amorphous.", "method": "Plane-wave PAW DFT. rev-vdW-DF2 made the structures and vibrations, from starts that learned potentials proposed, and r²SCAN+rVV10, optB88-vdW and RPBE are single points on those structures. optB88-vdW is close kin to rev-vdW-DF2, so their agreement shows little, and RPBE has no dispersion, so it binds large fragments too weakly. A star marks what is adsorbed. Each fragment is alone in its cell on a clean face, where a film that grows is crowded and rough. Energies are electronic, with no zero-point energy unless they say so. The slab is Ni72Si36, with its lowest 48 atoms held, in a cell of 1.57 nm² by 25 Å, with a dipole correction. Its k-mesh is 2×2 shifted for structures and 2×2 shifted for energies, which are extrapolated from a Gaussian smearing of 0.2 eV. Each energy had a search for lower electronic states. rev-vdW-DF2's also tested for a magnet, and the other methods have spin only where it found one. Free molecules and solids were relaxed in rev-vdW-DF2 too, in cells and meshes of their own, and each method has one cutoff for them and the slab. Atoms count as bonded within 1.22 times the sum of their covalent radii plus 0.1 Å, and hollows of different stacking aren't told apart. Wavenumbers are with the slab held still, so by the reduced mass the stretch of a bond to one of its atoms is too low, by up to about half where that atom is much the lighter.", "search": "The learned potential PET-MAD relaxed 112 starts, which were made by docking it at random sites. It then tried 96 changes to the lowest. Another learned potential relaxed 144 more starts. DFT relaxed 4 of the proposed structures.", "known_errors": ["Against 9 binding energies of H, O and small molecules on Ru, Rh and Ir, derived from measurements, the mean absolute error was 0.33 eV (29% of the mean size) in rev-vdW-DF2, 0.49 (43%) in r²SCAN+rVV10, 0.33 (29%) in optB88-vdW and 0.29 (25%) in RPBE. In rev-vdW-DF2, all of them were too strong. RPBE's error is mostly that of NH₃ and two alkanes, which it binds too weakly or not at all. In rev-vdW-DF2, 7 differences between them of over 0.2 eV (0.61 on average) were 25% off, and 100% had the right sign. So rev-vdW-DF2 missed our pass mark (0.2 eV and 25%, with differences under 50% off and 85% right in sign). Trends between faces are barely tested. No measured case had a halogen, a precursor or a large ligand, or was on Mo or a compound.", "In all 26 whole reactions that were checked against tabulated enthalpies (of metal halides, carbonyls and RuO₄), all four methods put the way from the gaseous precursor to the film too far uphill, by a mean 1.6 to 1.9 eV a molecule (47% to 57% of the mean size). Their spread doesn't show this error, and how it's shared among the steps is unknown.", "A random 75 early fragments were searched again, about three times as hard and from another seed. In rev-vdW-DF2 that found a state over 0.1 eV lower (3% of a mean formation energy) in 6 of them, by at most 0.8 eV. The larger ones among them had had about 50 to 65 starts on PET-MAD, where later ones have 112."], "first_starts_that_became_something_else_on_PET-MAD": {"Ni(CH3CH(CH3)NCHCHNC(CH2)CH3)* + H*": 2, "Ni(cyclo[CH(CH3)CH2N(CHCHNCH(CH3)2)])*": 2, "Ni(CH3CH(CH2)NCHCNCH(CH3)CH3)* + H*": 1, "Ni(cyclo[CH(CH3)CH2CH(CHNCH(CH3)2)N])*": 1, "others": 1}, "formation_energy_eV": {"reaction": "Ni(solid) + 8 CH4(g) + 2 NH3(g) → Ni(CH3CH(CH2)NCHCHNCH(CH3)CH3)* + 11.5 H2(g)", "rev-vdW-DF2": 6.52, "r²SCAN+rVV10": 7.25, "optB88-vdW": 6.51, "RPBE": 10.09, "range": "3.58 eV, 47% of their mean size (0.74 eV without RPBE)", "signs": "agree"}, "in_rev-vdW-DF2": {"bonded": "Ni to 3 Ni and 2 Si; C to 1 Ni (×3); N to 1 Si; N to 1 Ni", "bonds_to_the_slab_Å": {"Ni1–Si(s)": [2.19, 2.45], "Ni1–Ni(s)": [2.48, 2.65, 2.73], "C2–Ni(s)": [2.0], "N11–Si(s)": [1.88], "C12–Ni(s)": [2.02], "C14–Ni(s)": [2.12], "N16–Ni(s)": [1.94]}, "own_bonds_Å": {"C2–C5": 1.52, "C5–C7": 1.53, "Ni1–N11": 2.05, "C5–N11": 1.49, "N11–C12": 1.44, "C12–C14": 1.4, "Ni1–N16": 1.96, "C14–N16": 1.44, "N16–C17": 1.5, "C17–C19": 1.53, "C17–C23": 1.53}, "bader_charge_e": -0.99, "bader_charges_e": {"Ni1": 0.22, "C2": -0.17, "C5": 0.33, "C7": 0.02, "N11": -1.29, "C12": 0.2, "C14": 0.23, "N16": -0.97, "C17": 0.32, "C19": 0.02, "C23": 0.02}, "work_function_eV": {"clean": 4.96, "with_it": 4.16}, "d_band_centre_of_the_bonded_atoms_when_clean_eV": -1.58, "largest_move_of_a_slab_atom_Å": 0.36, "poses_and_their_eV_above_it_on_the_structures_mesh": [["Ni to 3 Ni and 2 Si; C to 1 Ni (×3); N to 1 Si; N to 1 Ni", 0.0], ["Ni to 4 Ni and 2 Si; C to 1 Ni (×2); N to 1 Si", 0.02], ["Ni to 3 Ni and 2 Si; C to 1 Ni (×3); N to 1 Si; N to 1 Ni", 0.03], ["Ni to 3 Ni and 1 Si; C to 1 Si; N to 1 Ni (×2); C to 1 Ni (×2)", 0.16]], "structure_Å": "Ni1 0.00 0.00 0.64; C2 -3.15 -0.87 1.51; H3 -2.35 -1.54 1.86; H4 -4.10 -1.21 1.96; C5 -2.85 0.54 2.02; H6 -3.69 1.22 1.75; C7 -2.69 0.54 3.54; H8 -3.64 0.23 4.00; H9 -1.91 -0.16 3.85; H10 -2.45 1.54 3.93; N11 -1.64 1.03 1.32; C12 -1.07 2.27 1.77; H13 -1.73 3.00 2.25; C14 0.32 2.38 1.86; H15 0.77 3.23 2.39; N16 1.16 1.23 1.63; C17 1.91 0.75 2.84; H18 2.54 -0.07 2.46; C19 0.97 0.18 3.90; H20 1.55 -0.21 4.75; H21 0.37 -0.64 3.49; H22 0.29 0.96 4.29; C23 2.83 1.83 3.42; H24 3.46 2.27 2.63; H25 3.49 1.38 4.17; H26 2.27 2.63 3.91; Ni(s) -0.95 -0.86 -1.77; Ni(s) 0.39 1.25 -1.47; Si(s) 1.39 -0.92 -0.78; Si(s) -1.83 1.12 -0.55; Ni(s) 2.32 1.14 0.08; Ni(s) -3.10 -0.88 -0.48; Ni(s) -0.47 3.11 0.03"}, "run_times": ["a search for a fragment's poses with the learned potential PET-MAD (134 atoms): 2,059 s on 16 vCPUs (Intel Xeon).", "relaxations with a learned potential, and not DFT (134 atoms): 43 s on one shared H100.", "rev-vdW-DF2 relaxation of a slab, 5 runs (108 to 134 atoms): 70 to 561 s each on 16 vCPUs (AMD EPYC, Intel Xeon).", "rev-vdW-DF2 single point on a slab, with a search for lower electronic states, 4 runs (108 to 134 atoms): 65 to 1,490 s each on 16 vCPUs (AMD EPYC, Intel Xeon).", "r²SCAN+rVV10 single point on a slab, with a search for lower electronic states, 2 runs (108 to 134 atoms): 272 to 300 s each on 16 vCPUs (AMD EPYC, Intel Xeon).", "optB88-vdW single point on a slab, with a search for lower electronic states, 2 runs (108 to 134 atoms): 76 to 96 s each on 16 vCPUs (AMD EPYC, Intel Xeon).", "RPBE single point on a slab, with a search for lower electronic states, 2 runs (108 to 134 atoms): 47 to 70 s each on 16 vCPUs (AMD EPYC).", "rev-vdW-DF2 force constants of an adsorbate by finite differences in the DFT code, 5 runs (134 atoms): 1,229 to 3,997 s each on 16 vCPUs (Intel Xeon)."]}